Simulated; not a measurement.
{"formula": "Sc6Ge2SiTe3", "space_group": "C2/m", "property": "band gap", "method": {"name": "HSE06, without phonons or spin–orbit coupling, but for the values that name the coupling", "program": "dft", "known_error": "In our tests HSE06 closed several narrow gaps, of up to 0.3 eV, and an optical one of 0.75 eV. A zero can also be false where the real crystal has a lower symmetry."}, "notes": ["The calculation keeps the crystal's symmetry, so it could miss a gap that needs orbitals or charges to order, or atoms to pair."], "values": {"band_gap_eV": 0.0, "band_gap_with_spin_orbit_eV": 0.0}, "structure": {"cell": {"a": 17.723, "b": 4.004, "c": 8.153, "beta": 104.72}, "sites": [["Sc", "4i", 0.1588, 0, 0.1012], ["Sc", "4i", 0.174, 0, 0.5649], ["Sc", "4i", 0.4928, 0, 0.7695], ["Ge", "4i", 0.3335, 0, 0.667], ["Si", "2a", 0, 0, 0], ["Te", "2c", 0, 0, 0.5], ["Te", "4i", 0.3332, 0, 0.1667]], "relaxed_in": "r²SCAN", "starting_structure": "a calculated one from the Alexandria database"}, "ground_state": {"method": "r²SCAN", "program": "dft", "energy_above_hull_meV_per_atom": 31, "band_gap_eV": 0.0, "band_gap_with_spin_orbit_eV": 0.0, "magnetic_order": "none"}, "notes_on_the_results": {"notes": ["When HSE06 is made self-consistent with spin–orbit coupling, there is still no gap."]}, "run_times": {"this_property": ["HSE06 single point with band energies (12 atoms, 80 k-points, bands at 3 k-points): 28 s on 16 vCPUs (AMD EPYC).", "r²SCAN+SOC single point with band energies (12 atoms, 96 k-points, with a search for the band edges over many further k-points): 1.8 min on 16 vCPUs (Intel Xeon).", "HSE06+SOC single point with band energies (12 atoms, 80 k-points, bands at 2 k-points): 6.5 min on 32 vCPUs (Intel Xeon).", "Together these used 4.0 vCPU-hours."]}}